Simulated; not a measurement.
{"formula": "MgIn2", "space_group": "P2/m", "property": "orbital make-up of the electronic states", "method": {"name": "r²SCAN, with Löwdin's projections of the states", "program": "our DFT code", "known_error": "In our tests on 61 crystals, our DFT code and VASP agreed within 0.05 eV on a centre and 1 point on a share nine times in ten, but another choice of orbitals often changes a share by 10 to 60% of itself, and typically moves a centre by 0.1 eV, or by 0.3 for an early metal's d and 0.7 for a metal's p."}, "notes": ["Our DFT code projects the states on free atoms' orbitals, made orthogonal by Löwdin's method, and our own script averages over energy, so counts and shares are approximate.", "A shell's centre is the mean energy of the middle 80% of its filled states, over all its element's atoms, and its marks are the means around their 10% and 90% points. Its count includes its share of the bonds, so a formally empty shell has one too.", "Energies are from the Fermi level, and states are counted down to −17 eV. A shell may have gaps between its marks, so its centre is a mean and needn't be a level. Weight in a distant band can pull a mark far out, and the centre too.", "Densities of states are of both spins, and are converged to about 5%, except beside narrow peaks and in dips. Those at the Fermi level are averaged over about 0.1 eV, so beside a steep edge they take in its tail.", "The rest of the states lies in shells that aren't named, such as most elements' outer s, or in no orbital, as between the atoms. Most metals' empty p shells aren't projected on, so their neighbours' counts and shares take in part of that weight.", "These states are calculated without spin–orbit coupling, which would split In 5p."], "structure": {"cell": {"a": 4.604, "b": 4.445, "c": 7.332, "beta": 108.02}, "sites": [["Mg", "2m", 0.3346, 0, 0.6709], ["In", "1a", 0, 0, 0], ["In", "1e", 0.5, 0.5, 0], ["In", "2n", 0.1741, 0.5, 0.3449]], "relaxed_in": "r²SCAN", "starting_structure": "a calculated one from the Alexandria database"}, "values": {"filled_shells": {"In 5s": {"electrons_per_atom": 1.3, "centre_eV": -5.08, "lower_mark_eV": -8.6, "upper_mark_eV": -1.1}, "In 5p": {"electrons_per_atom": 2.3, "centre_eV": -3.32, "lower_mark_eV": -7.4, "upper_mark_eV": -0.6}}, "states_at_the_fermi_level_per_eV_per_atom": 0.39, "mean_states_per_eV_per_atom_in_ranges_from_the_fermi_level": {"−1.5 to 0 eV": 0.38, "−0.3 to 0 eV": 0.39, "0 to 0.3 eV": 0.41, "0 to 1.5 eV": 0.42}, "shares_at_the_fermi_level_percent": {"In 5p": 59, "In 5s": 22, "the rest": 19}, "states_at_the_fermi_level_per_eV_per_atom_of_its_element": {"In 5s": 0.13, "In 5p": 0.34}}, "ground_state": {"method": "r²SCAN", "program": "our DFT code", "energy_above_hull_meV_per_atom": 17, "magnetic_order": "none"}, "notes_on_the_results": {"notes": ["Within 1.5 eV of the Fermi level the density of states, per eV and atom and averaged over about 0.1 eV, is highest (0.48) at +1.40 eV. Within 1.5 eV of the Fermi level it is lowest (0.37) at −0.85 eV.", "The remaining notes are on the crystal's structure and ground state.", "The crystal's structure is within 0.1 Å of space group Cmmm."]}, "run_times": {"this_property": ["Our DFT code, r²SCAN single point with density of states (6 atoms, 320 k-points, 2,250-point k-mesh for the density of states): 20 s on 16 vCPUs (AMD EPYC)."]}}